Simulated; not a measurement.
{"formula": "BiV5O10", "space_group": "P1", "property": "effective masses", "method": {"name": "r²SCAN+U without spin–orbit coupling or phonons, as the bare bands' conductivity masses, averaged over each edge's carriers at 300 K", "program": "The DFT code and BoltzTraP2 26.3.1"}, "notes": ["A carrier's mass is the harmonic mean over directions.", "The distance to the next band is the least at one k-point, among the states within 0.1 eV of the edge.", "A density-of-states mass is that of one band with both spins which would hold as many carriers.", "Spin–orbit coupling on its heavy atoms can change the masses markedly.", "The moments are held in their order, which a real crystal may have lost at 300 K. Another order, even of nearly the same energy, can halve or double a heavy mass.", "The calculated cell is nearly 5 copies of a smaller one. That folds the bands, so the next band can be the same one, brought from another wavevector.", "These masses can depend strongly on the U, and with the same U two codes differed by a quarter in one of our tests. Real carriers in such a crystal may hop as small polarons, which are left out.", "The remaining notes are on the crystal's structure and ground state.", "In our tests on oxides, the gap in r²SCAN with a U missed measured ones by 0.5 eV on average, and was about as often too wide as too narrow.", "r²SCAN+U can choose the wrong magnetic order, or give one to a crystal that really has none."], "caution": "Some of these results are doubtful; see the notes after them.", "structure": {"cell": {"a": 9.852, "b": 9.835, "c": 10.271, "alpha": 118.68, "beta": 118.71, "gamma": 89.98}, "sites": [["Bi", "1a", 0, 0, 0], ["Bi", "1a", 0.1965, 0.202, 0.4147], ["Bi", "1a", 0.4178, 0.4291, 0.8575], ["Bi", "1a", 0.6216, 0.6424, 0.2739], ["V", "1a", 0.0409, 0.5759, 0.4357], ["V", "1a", 0.0493, 0.2483, 0.8344], ["V", "1a", 0.1652, 0.9928, 0.6426], ["V", "1a", 0.1813, 0.6639, 0.0384], ["V", "1a", 0.2412, 0.7699, 0.8326], ["V", "1a", 0.2537, 0.4449, 0.232], ["V", "1a", 0.3668, 0.1885, 0.0388], ["V", "1a", 0.3793, 0.8594, 0.4389], ["V", "1a", 0.4364, 0.9745, 0.2319], ["V", "1a", 0.4555, 0.6438, 0.6358], ["V", "1a", 0.5726, 0.3908, 0.4435], ["V", "1a", 0.5768, 0.0587, 0.8342], ["V", "1a", 0.6379, 0.1684, 0.6356], ["V", "1a", 0.6557, 0.8481, 0.0386], ["V", "1a", 0.7673, 0.5848, 0.8325], ["V", "1a", 0.7794, 0.2563, 0.2303], ["V", "1a", 0.8414, 0.3777, 0.0407], ["V", "1a", 0.8538, 0.051, 0.4417], ["V", "1a", 0.9648, 0.7868, 0.234], ["V", "1a", 0.9801, 0.4646, 0.6348], ["O", "1a", 0.0172, 0.6552, 0.6324], ["O", "1a", 0.0126, 0.3648, 0.4277], ["O", "1a", 0.0493, 0.7577, 0.4371], ["O", "1a", 0.0563, 0.0245, 0.4328], ["O", "1a", 0.0628, 0.45, 0.2346], ["O", "1a", 0.157, 0.2035, 0.0281], ["O", "1a", 0.1552, 0.7814, 0.2364], ["O", "1a", 0.1763, 0.4679, 0.0334], ["O", "1a", 0.2046, 0.8693, 0.0367], ["O", "1a", 0.2179, 0.5687, 0.8405], ["O", "1a", 0.2509, 0.9623, 0.8332], ["O", "1a", 0.2585, 0.2249, 0.8376], ["O", "1a", 0.2709, 0.6458, 0.6289], ["O", "1a", 0.3467, 0.9851, 0.6333], ["O", "1a", 0.3635, 0.4107, 0.4318], ["O", "1a", 0.3725, 0.6784, 0.4376], ["O", "1a", 0.3999, 0.06, 0.4285], ["O", "1a", 0.4231, 0.7741, 0.2456], ["O", "1a", 0.4497, 0.1598, 0.2435], ["O", "1a", 0.4618, 0.4232, 0.2403], ["O", "1a", 0.4644, 0.8503, 0.0386], ["O", "1a", 0.5582, 0.1824, 0.0387], ["O", "1a", 0.5622, 0.6138, 0.8388], ["O", "1a", 0.5693, 0.8763, 0.8344], ["O", "1a", 0.6017, 0.9767, 0.6368], ["O", "1a", 0.6071, 0.2664, 0.843], ["O", "1a", 0.6407, 0.3625, 0.6355], ["O", "1a", 0.649, 0.6149, 0.6366], ["O", "1a", 0.6698, 0.0537, 0.4337], ["O", "1a", 0.7476, 0.3782, 0.4306], ["O", "1a", 0.7658, 0.8161, 0.2442], ["O", "1a", 0.7773, 0.0796, 0.2402], ["O", "1a", 0.8089, 0.4641, 0.2401], ["O", "1a", 0.8112, 0.167, 0.0319], ["O", "1a", 0.8421, 0.555, 0.0329], ["O", "1a", 0.8556, 0.8183, 0.0341], ["O", "1a", 0.871, 0.2545, 0.8386], ["O", "1a", 0.9478, 0.5787, 0.8364], ["O", "1a", 0.9772, 0.2728, 0.6379], ["O", "1a", 0.9719, 0.0185, 0.6331]], "relaxed_in": "r²SCAN+U (U = 1 eV on V)", "starting_structure": "a calculated one from the Materials Project"}, "values": {"electron_mass_mₑ": 16, "electron_masses_by_direction_mₑ": {"at 3° from a": 8.6, "at 17° from b": 23, "at 17° from the normal to the ab plane": 34}, "electron_density_of_states_mass_mₑ": 5.7, "effective_density_of_conduction_states_at_300_K_per_cm3": 3.4e+20, "distance_to_the_next_conduction_band_of_its_spin_eV": 0.01, "distance_to_the_conduction_bottom_of_the_other_spin_eV": 0.97, "hole_mass_mₑ": 3.8, "hole_masses_by_direction_mₑ": {"at 12° from [111]": 2.9, "at 7° from [01−1]": 4.0, "at 6° from [1−1−1]": 5.4}, "hole_density_of_states_mass_mₑ": 1.8, "effective_density_of_valence_states_at_300_K_per_cm3": 6.2e+19, "distance_to_the_next_valence_band_of_its_spin_eV": 0.06, "distance_to_the_valence_top_of_the_other_spin_eV": 0.27}, "ground_state": {"method": "r²SCAN+U", "program": "dft", "energy_above_hull_meV_per_atom": 9, "magnetic_order": "ferromagnetic"}, "notes_on_the_results": {"notes": ["The gap of these bands, 0.13 eV, is well under HSE06's, 0.91, but HSE06 can overstate the gaps of such compounds, so either may be the nearer.", "The real crystal may be a metal, without these band edges.", "The remaining notes are on the crystal's structure and ground state.", "The ground state's band edges weren't searched for again with spin–orbit coupling, so its gap with that may be too wide."], "on_the_method": {"known_error": "We have no test on magnets or on bands as narrow as its electrons' and holes', whose masses depend strongly on the functional and the U, and whose real carriers often hop as small polarons."}}, "run_times": {"this_property": ["r²SCAN+U single point with band energies, 9 runs (64 atoms, 4×4×4 k-mesh, spin-polarised): from 4.2 min (bands at 1 k-point) to 17 min (bands at 160 k-points) on 16 vCPUs (AMD EPYC), summing to 98 min.", "BoltzTraP2, band interpolation and Boltzmann transport (64 atoms, 22 bands, 293 irreducible k-points): 8 s on 4 vCPUs (AMD EPYC).", "Together these used 26 vCPU-hours."]}}